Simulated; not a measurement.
{"formula": "CaY2ScS4", "space_group": "P2/m", "property": "Bader charges", "method": {"name": "r²SCAN, with Bader's analysis of the density", "program": "our DFT code", "known_error": "In our tests on over 100 crystals, our DFT code's and VASP's mean charges of an element differed by 0.01 e in the median, and by about 0.3 e at most, in perchlorates, where our DFT code's match a calculation with all the electrons."}, "notes": ["A Bader charge is not an oxidation state: in a salt it's usually smaller, and in an alloy it also counts how the atoms share the space.", "Our own script averages the atoms' charges, and gives any maximum of the density on a bond between two like atoms of a non-metal or metalloid to those atoms.", "Electrons between the atoms, as in an electride, count as an atom's unless the density has a maximum there."], "structure": {"cell": {"a": 6.706, "b": 3.868, "c": 6.717, "beta": 109.3}, "sites": [["Ca", "1a", 0, 0, 0], ["Y", "1e", 0.5, 0.5, 0], ["Y", "1g", 0.5, 0, 0.5], ["Sc", "1f", 0, 0.5, 0.5], ["S", "2m", 0.2404, 0, 0.7399], ["S", "2n", 0.2463, 0.5, 0.2564]], "relaxed_in": "r²SCAN", "starting_structure": "a calculated one from the Alexandria database"}, "values": {"mean_charges_e": {"Ca": 1.41, "Y": 1.76, "Sc": 1.64, "S": -1.64}, "mean_basin_volumes_Å3": {"Ca": 12.4, "Y": 15.2, "Sc": 11.6, "S": 27.5}}, "ground_state": {"method": "r²SCAN", "program": "our DFT code", "energy_above_hull_meV_per_atom": 41, "magnetic_order": "none"}, "run_times": {"this_property": ["Our DFT code, r²SCAN single point with Bader charges (8 atoms, 560 k-points): 9 s on 16 vCPUs (AMD EPYC)."]}}